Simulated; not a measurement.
{"formula": "ZrCoBi", "space_group": "F-43m", "property": "shifts of the vibrations at Γ with pressure", "method": {"name": "harmonic modes at Γ, from force constants by perturbation theory in r²SCAN, in cells with 2% less and more volume, with the shape and atoms relaxed", "program": "The DFT code, with our own scripts for the modes and their slopes", "known_error": "In our tests on 14 insulators without moments, half of 62 measured slopes, all under 10 cm⁻¹ per GPa, were met within 0.4, and nine in ten within 1.1."}, "notes": ["A Grüneisen parameter is −d ln ν/d ln V, and a slope is that times the frequency over the bulk modulus, both at zero pressure and 0 K.", "Polar modes are taken at their transverse frequencies.", "In our tests, two codes' Grüneisen parameters differed by up to 0.15 for lines above 170 cm⁻¹, and mostly by up to 0.4 for those from 90 to 150, and none under 90 was compared.", "The vibrations are calculated without spin–orbit coupling, which can shift them with such heavy atoms."], "caution": "The crystal's structure or ground state is in some doubt; see the notes after the results.", "structure": {"cell": {"a": 6.184}, "sites": [["Zr", "4a", 0, 0, 0], ["Co", "4c", 0.25, 0.25, 0.25], ["Bi", "4b", 0.5, 0.5, 0.5]], "relaxed_in": "r²SCAN", "starting_structure": "a calculated one from the Materials Project"}, "values": {"highest_mode_slope_cm-1_per_GPa": 3.3, "highest_mode_gruneisen_parameter": 1.99, "least_gruneisen_parameter_of_modes_from_50_cm-1": 1.71, "modes": [{"frequency_cm-1": 177, "symmetry": "T2", "allowed_in": "Raman and infrared", "gruneisen_parameter": 1.71, "slope_cm-1_per_GPa": 2.3, "kinetic_energy_and_motion": "Zr 46%, Bi 41%"}, {"frequency_cm-1": 218, "symmetry": "T2", "allowed_in": "Raman and infrared", "gruneisen_parameter": 1.99, "slope_cm-1_per_GPa": 3.3, "kinetic_energy_and_motion": "Co 71%, Zr 28%; stretches Co–Bi"}], "bulk_modulus_GPa": 131}, "ground_state": {"method": "r²SCAN", "program": "dft", "energy_above_hull_meV_per_atom": 0, "magnetic_order": "none"}, "notes_on_the_results": {"notes": ["A separate calculation of its harmonic spectrum, by frozen waves, found no imaginary mode at its own wavevectors.", "The remaining notes are on the crystal's structure and ground state.", "Spin–orbit coupling narrows the gap in r²SCAN little, if at all. In our tests on such compounds of Pb, Bi or Po, that gap was typically 20 to 30% narrower than HSE06's, which may itself be too wide."]}, "run_times": {"this_property": ["r²SCAN relaxation in a fixed cell, 3 runs (3 atoms, 9×9×9 k-mesh, 1 step): 8 to 9 s each on 4 vCPUs (AMD EPYC), summing to 26 s.", "r²SCAN DFPT Γ-point phonons with their ground state, 3 runs (3 atoms, 6×6×6 k-mesh): 12 to 13 s each on 4 vCPUs (AMD EPYC), summing to 38 s.", "Together these used 4.3 vCPU-minutes."]}}